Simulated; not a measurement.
{"formula": "VMoO5", "space_group": "P4/n", "property": "relaxed structure and ground state", "method": {"name": "r²SCAN0", "program": "dft", "in_general": "The crystal is relaxed with density functional theory in a plane-wave PAW code, using r²SCAN0, a hybrid of r²SCAN with a quarter of exact exchange, with spin. DFT starts from a learned potential's guess (PET-MAD or PET-OMat) where that lies near the starting structure, and from the starting structure too where the guess goes far. A few collinear magnetic orders are tried wherever a moment survives, and the relaxation keeps the starting symmetry unless such an order lowers it. All this is at 0 K, for perfectly ordered crystals, without zero-point energy, spin–orbit coupling, a Hubbard U or long-range dispersion forces. Here r²SCAN relaxes each crystal first and searches its magnetic orders. r²SCAN0 then relaxes it again on a coarser k-mesh, and its energy is corrected to the usual mesh by the change that r²SCAN shows between the two. In HSE06, where we tested it, that leaves an error of about 2 meV per atom in an insulator, and up to 20 in a metal. Where both functionals give a crystal no moments and a gap of over 0.15 eV, and r²SCAN shows that the coarser mesh displaces its structure, that is corrected in the same way."}, "structure": {"origin_choice": 2, "cell": {"a": 6.567, "c": 4.326}, "sites": [["V", "2c", 0.25, 0.25, 0.3396], ["Mo", "2a", 0.25, 0.75, 0], ["O", "2c", 0.25, 0.25, 0.7033], ["O", "8g", 0.0365, 0.7097, 0.7683]], "relaxed_in": "r²SCAN0", "starting_structure": "a measured one from the Crystallography Open Database", "before_relaxation": {"space_group": "P4/n", "origin_choice": 2, "cell": {"a": 6.608, "c": 4.265}, "sites": [["V", "2c", 0.25, 0.25, 0.3395], ["Mo", "2a", 0.25, 0.75, 0], ["O", "2c", 0.25, 0.25, 0.7327], ["O", "8g", 0.0377, 0.7034, 0.7597]]}}, "values": {"volume_Å3_per_atom": 13.32, "density_g_per_cm3": 4.04, "band_gap_eV": 4.62, "least_direct_gap_eV": 4.62, "magnetic_order": "antiferromagnetic", "net_spin_moment_μB_per_formula_unit": 0.0, "largest_atomic_spin_moment_μB": 0.7}, "measured": ["Measured at an unlisted temperature: a = 6.608 Å and c = 4.265 Å (Acta Chemica Scandinavica 20, 722, 1966; COD 1535988). The relaxed volume is 0.2% larger. In the measured cell, the relaxed fractional coordinates put every atom within 0.13 Å of its measured place."], "notes_on_the_results": {"notes": ["Relaxed VMoO₅: space group P4/n, 14 atoms in the primitive cell, 13.32 Å³ per atom, 4.04 g/cm³", "Neighbours: V has 5 O (1 at 1.57 and 4 at 1.96 Å) [VO₅ square pyramid]. Mo has 4 O at 1.74 Å [MoO₄ tetrahedron]. O1 has 1 V at 1.57 Å. O2 has 1 Mo at 1.74 Å and 1 V at 1.96 Å (Mo–O–V 153°). The shortest V–Mo distance is 3.60 Å.", "The strongest bonds, judged by their lengths, form layers, and the shortest contact between those is V–O at 2.75 Å.", "DFT ends in this structure both from the starting structure and from a learned potential's guess. Those two relaxations were in r²SCAN, from whose result r²SCAN0 went on.", "Formation energy: −2.366 eV per atom, from bcc V (space group Im-3m), bcc Mo (space group Im-3m) and O₂ molecules.", "Magnetism: antiferromagnetic, with no net moment. Spins are opposed in all of the V–V pairs at 4.33 Å and in none at 4.85 Å. The spins form (001) layers 1.4 to 2.9 Å apart, two up and two down. The moments within atomic spheres, whose radii are about 0.4 of each atom's shortest bond and so grow with it, are V ±0.70, O1 ±0.12 μB. r²SCAN searched the magnetic orders from nine collinear starts, and its best with opposed spins was then relaxed in r²SCAN0, as were parallel spins. In r²SCAN0 it lies 7.7 meV per V below them. In r²SCAN itself, the best order with opposed spins lies 28 meV per V below parallel spins.", "r²SCAN had relaxed the crystal to 13.45 Å³ per atom.", "Band gap (r²SCAN0): 4.62 eV, direct. That is in the zone of the magnetic cell, which is twice as large as the crystal's primitive cell and folds its bands. On this structure r²SCAN's gap is 1.44 eV, and direct."]}, "run_times": {"this_calculation": ["r²SCAN single point, 11 runs: from 6 s (14 atoms, 48 k-points, spin-polarised) to 24 s (28 atoms, 36 k-points, spin-polarised, light settings) on 4 vCPUs, summing to 2.7 min.", "r²SCAN single point, 7 runs (spin-polarised): from 9 s to 15 s (both of those: 28 atoms, 32 k-points, light settings) on 16 vCPUs, summing to 76 s.", "r²SCAN relaxation, 7 runs: from 7 s (14 atoms, 192 k-points, 2 steps) to 27 s (14 atoms, 128 k-points, 12 steps) on 16 vCPUs (AMD EPYC), summing to 1.7 min.", "r²SCAN0 single point, 3 runs (spin-polarised): from 29 s (14 atoms, 32 k-points) to 62 s (28 atoms, 32 k-points) on 16 vCPUs (AMD EPYC), summing to 2.4 min.", "PBEsol+U single point, 4 runs (spin-polarised): from 4 s (14 atoms, 16 k-points) to 21 s (28 atoms, 8 k-points) on 4 vCPUs, summing to 43 s.", "PBEsol+U search for the lowest filling of the orbitals, 2 runs (spin-polarised, light settings): 4 s (28 atoms, 8 k-points) and 7 s (14 atoms, 16 k-points) on 4 vCPUs (AMD EPYC).", "r²SCAN0 single point, 2 runs (spin-polarised): 47 s (14 atoms, 32 k-points) and 2.0 min (28 atoms, 16 k-points) on 16 vCPUs (AMD EPYC).", "r²SCAN0 relaxation, 2 runs (spin-polarised, 7 steps): 1.9 min (14 atoms, 32 k-points) and 4.7 min (28 atoms, 16 k-points) on 16 vCPUs (AMD EPYC).", "r²SCAN single point with band energies, 3 runs (28 atoms, 96 k-points, spin-polarised): from 17 s (bands at 11 k-points) to 25 s (bands at 49 k-points) on 16 vCPUs (AMD EPYC), summing to 61 s.", "Together these used 4.4 vCPU-hours."]}}